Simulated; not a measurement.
{"formula": "Ca2PdAu6", "space_group": "P-3m1", "property": "Mössbauer parameters", "of": {"nucleus": "197Au"}, "method": {"name": "r²SCAN", "program": "dft", "known_error": "Those of linear gold(I) were 11 to 38% too small, and those of square-planar gold(III) up to 1.9 mm/s off, most of all where the measured one is near zero."}, "notes": ["Spin–orbit coupling is left out, which can move the gradients at and beside Au. In our tests it moved some heavy elements' by next to nothing, and Bi's in Bi₂Se₃ by over half.", "The line was fitted to shifts from −1.47 to +2.45 mm/s, so one outside that range may be further off."], "structure": {"cell": {"a": 5.639, "c": 6.638}, "sites": [["Ca", "2d", "1/3", "2/3", 0.1229], ["Pd", "1a", 0, 0, 0], ["Au", "6i", 0.1712, 0.8288, 0.6782]], "relaxed_in": "r²SCAN", "starting_structure": "a calculated one from the Alexandria database"}, "values": {"sites": {"Au": {"isomer_shift_mm_per_s": null, "quadrupole_splitting_mm_per_s": -2.25, "Vzz_1e21_V_per_m2": -20.2, "asymmetry": 0.58, "Vzz_axis": "at 43° to its shortest bond (to Pd)"}}}, "ground_state": {"method": "r²SCAN", "program": "dft", "energy_above_hull_meV_per_atom": 29, "magnetic_order": "none"}, "notes_on_the_results": {"notes": ["The parameters are for atoms at rest. Velocities are for the γ ray of 77.3 keV. The splitting has the sign of eQVzz, for the ground level's tabulated quadrupole moment Q of +547 mb (Stone, IAEA, INDC(NDS)-0833, 2021).", "At Au the isomer shift comes out as +2.47 mm/s.", "By Löwdin's projections in the DFT code, Au's d orbitals hold 9.72 electrons, and dxy + dx²−y² − (dxz + dyz)/2 − dz² is +0.03, with z along the axis of Vzz. These counts move charge from anions to cations, so they compare only between sites with like neighbours, and to about 0.03 electron. A positive imbalance makes Vzz more positive, but uneven p orbitals, which aren't counted, often outweigh it.", "The isomer shift is against a source in Pt, from the density at the nucleus by a straight line that is fitted to the measured shifts of 12 sites. It misses those by nearly a fifth of their range, so the shift isn't given as a value."]}, "run_times": {"this_property": ["r²SCAN single point with electric field gradients (9 atoms, 2,250 k-points): 56 s on 4 vCPUs (Intel Xeon).", "r²SCAN single point with electric field gradients on a coarser k-mesh as a check (9 atoms, 1,152 k-points): 31 s on 4 vCPUs (AMD EPYC).", "r²SCAN single point (9 atoms, 486 k-points): 27 s on 4 vCPUs (AMD EPYC).", "Together these used 7.6 vCPU-minutes."]}}